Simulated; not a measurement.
{"formula": "MgAg3Zn", "space_group": "C2/c", "property": "relaxed structure and formation energy", "method": {"name": "r²SCAN", "program": "dft", "known_error": "On alloys and other crystals with few anions or none in our tests, it missed measured formation enthalpies by 0.05 eV per atom and volumes by 1.5% on average. Its competing phases and elements may have used any of our builds. Put on one zero, their energies agreed within 0.13 meV per atom in nine of ten, but about one magnetic run in fifty ended in another state."}, "notes": ["The hull is built from a list of measured and predicted phases of these elements, in the same method. Most of those were relaxed by a learned potential and then loosely by DFT, which in a few left the potential's cell as it was.", "In our tests the cohesive energies of 22 transition metals missed by 0.4 eV per atom on average, and a compound carries its elements' errors in proportion.", "The states at the Fermi level are averaged over about 0.1 eV.", "A label such as Ag1 counts that element's sites, in the structure's order.", "The formation energy is relative to hcp Mg, fcc Ag and hcp Zn."], "values": {"formation_energy_eV_per_atom": -0.1, "energy_above_hull_meV_per_atom": 17, "cohesive_energy_eV_per_atom": 2.46, "band_gap_eV": 0.0, "states_at_fermi_level_per_eV_per_atom": 0.26, "unenhanced_sommerfeld_coefficient_mJ_per_K2_per_mol_of_atoms": 0.61, "density_g_per_cm3": 8.2, "volume_Å3_per_atom": 16.75, "magnetic_order": "none", "dimensions_of_bonding": 3, "is_polar": false, "nearest_neighbours_Å": {"Ag–Zn": 2.77, "Mg–Ag": 2.8}, "neighbours": {"Mg": "9 Ag at 2.80 to 3.02 Å and 3 Zn at 3.00 Å [cuboctahedron]", "Ag1": "3 Zn (2 at 2.78 and 1 at 2.92 Å), 2 Mg at 2.82 Å and 7 Ag at 2.86 to 3.00 Å [cuboctahedron]", "Ag2": "4 Mg (2 at 2.82 and 2 at 2.83 Å), 4 Zn (2 at 2.85 and 2 at 2.87 Å) and 4 Ag (2 at 2.91 and 2 at 3.00 Å) [cuboctahedron]", "Ag3": "2 Zn at 2.77 Å, 3 Mg (2 at 2.80 and 1 at 3.02 Å) and 7 Ag at 2.87 to 3.00 Å [cuboctahedron]", "Zn": "9 Ag at 2.77 to 2.92 Å and 3 Mg at 3.00 Å [cuboctahedron]"}, "lowest_mixture_of_other_formulas": [{"formula": "MgAg3", "space_group": "Cmcm", "share_of_atoms": 0.619, "formation_energy_eV_per_atom": -0.13, "structure_is_by_analogy": true}, {"formula": "Ag6Zn7", "space_group": "R-3m", "share_of_atoms": 0.245, "formation_energy_eV_per_atom": -0.052, "structure_is_from": "Alexandria"}, {"formula": "Mg2AgZn3", "space_group": "R-3m", "share_of_atoms": 0.136, "formation_energy_eV_per_atom": -0.176, "structure_is_from": "Alexandria"}], "energy_above_that_mixture_meV_per_atom": 17}, "structure": {"cell": {"a": 4.824, "b": 14.77, "c": 4.826, "beta": 103.09}, "sites": [["Mg", "4e", 0, 0.1506, 0.25], ["Ag", "4e", 0, 0.552, 0.25], ["Ag", "4e", 0, 0.7493, 0.25], ["Ag", "4e", 0, 0.9462, 0.25], ["Zn", "4e", 0, 0.354, 0.25]], "relaxed_in": "r²SCAN", "before_relaxation": {"source": "a calculated one from the Alexandria database", "space_group": "P-1", "cell": {"a": 4.966, "b": 4.971, "c": 7.703, "alpha": 84.22, "beta": 72.38, "gamma": 73.27}, "sites": [["Mg", "2i", 0.1461, 0.2544, 0.199], ["Ag", "2i", 0.0505, 0.7513, 0.3926], ["Ag", "2i", 0.2559, 0.7544, 0.9983], ["Ag", "2i", 0.4491, 0.7491, 0.6033], ["Zn", "2i", 0.358, 0.2494, 0.7905]]}}, "notes_on_the_results": {"notes": ["DFT reaches this structure both by itself and after a learned potential has taken the relaxation's first steps. No distortion of lower symmetry was looked for, except any that an order of spins or orbitals brings, so the crystal may be unstable against one.", "The crystal's relaxation began in space group P-1 with 10 atoms in the primitive cell, and ended within 0.03 Å of the higher symmetry of space group C2/c.", "Another structure of this formula, one from Alexandria in space group P-1, lies 1 meV per atom above the crystal, which counts as a tie, and has nearly the same volume.", "No lower state came from starting with parallel spins."]}, "run_times": {"relaxation_and_ground_state": ["The learned potential PET-MAD, first guess at the structure, which DFT may not use (10 atoms): 10 s on 4 vCPUs (Intel Xeon).", "r²SCAN single point, 2 runs (10 atoms, 75 k-points, spin-polarised): 29 to 30 s each on 4 vCPUs (Intel Xeon).", "r²SCAN single point, 4 runs (10 atoms): from 6 s (196 k-points, light settings) to 26 s (540 k-points) on 16 vCPUs (Intel Xeon), summing to 60 s.", "r²SCAN relaxation, 3 runs (10 atoms): from 9 s (90 k-points, 4 steps) to 58 s (280 k-points, 9 steps) on 16 vCPUs, summing to 94 s.", "r²SCAN single point with band energies (10 atoms, 320 k-points, bands at 706 k-points): 17 s on 16 vCPUs (AMD EPYC).", "Together these used 50 vCPU-minutes."]}}